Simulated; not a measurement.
{"formula": "Sr6Ru3O14", "space_group": "P3", "property": "relaxed structure and formation energy", "method": {"name": "r²SCAN", "program": "dft", "known_error": "On oxides and halides in our tests, it missed measured formation enthalpies by 0.07 eV per atom and volumes by 1% on average. Its competing phases and elements may have used any of our builds. Put on one zero, their energies agreed within 0.13 meV per atom in nine of ten, but about one magnetic run in fifty ended in another state."}, "notes": ["A learned potential took the relaxation's first steps, and DFT finished it. No distortion of lower symmetry was looked for, except any that an order of spins or orbitals brings, so the crystal may be unstable against one.", "The hull is built from a list of measured and predicted phases of these elements, in the same method. Most of those were relaxed by a learned potential and then loosely by DFT, which in a few left the potential's cell as it was.", "In our tests the cohesive energies of 22 transition metals missed by 0.4 eV per atom on average, and a compound carries its elements' errors in proportion.", "A label such as Sr1 counts that element's sites, in the structure's order.", "The formation energy is relative to fcc Sr (ferromagnetic in r²SCAN, unlike the real metal; the moments lower that metal by about 8 meV per Sr atom), hcp Ru and O₂ molecules.", "Our list of phases has no other structure of this formula, so none was compared.", "The calculation leaves out spin–orbit coupling, which is strong on Ru, and can change or remove the moments, and with them the order and any gap.", "r²SCAN can choose the wrong magnetic order, or give one to a crystal that really has none."], "caution": "Some of these results are doubtful; see the notes after them.", "structure": {"cell": {"a": 8.83, "c": 5.289}, "sites": [["Sr", "3d", 0.0058, 0.4467, 0], ["Sr", "3d", 0.2982, 0.2111, 0.4626], ["Ru", "1a", 0, 0, 0.0145], ["Ru", "1b", "1/3", "2/3", 0.5598], ["Ru", "1c", "2/3", "1/3", 0.6524], ["O", "1a", 0, 0, 0.6785], ["O", "1b", "1/3", "2/3", 0.224], ["O", "3d", 0.0636, 0.2077, 0.1753], ["O", "3d", 0.2004, 0.743, 0.7002], ["O", "3d", 0.4549, 0.2598, 0.8645], ["O", "3d", 0.5258, 0.1204, 0.4465]], "relaxed_in": "r²SCAN", "before_relaxation": {"source": "a calculated one from the Alexandria database", "space_group": "P3", "cell": {"a": 8.943, "c": 5.375}, "sites": [["Sr", "3d", 0.0036, 0.4467, 0], ["Sr", "3d", 0.3001, 0.2142, 0.4718], ["Ru", "1a", 0, 0, 0.0254], ["Ru", "1b", "1/3", "2/3", 0.5648], ["Ru", "1c", "2/3", "1/3", 0.6487], ["O", "1a", 0, 0, 0.6884], ["O", "1b", "1/3", "2/3", 0.2294], ["O", "3d", 0.0622, 0.207, 0.1804], ["O", "3d", 0.1999, 0.7438, 0.7079], ["O", "3d", 0.4544, 0.2592, 0.863], ["O", "3d", 0.5256, 0.1206, 0.4425]]}}, "values": {"formation_energy_eV_per_atom": -2.17, "energy_above_hull_meV_per_atom": 99, "cohesive_energy_eV_per_atom": 5.19, "band_gap_eV": 0.06, "gap_is_direct": false, "least_direct_gap_eV": 0.14, "density_g_per_cm3": 4.9, "volume_Å3_per_atom": 15.53, "magnetic_order": "ferrimagnetic", "kind_of_order_is_decided_in_this_method": false, "net_moment_μB_per_formula_unit": 0.0, "dimensions_of_bonding": 3, "is_polar": true, "nearest_neighbours_Å": {"Ru–O": 1.78, "Sr–O": 2.4}, "neighbours": {"Sr1": "8 O at 2.40 to 3.09 Å", "Sr2": "8 O (7 at 2.45 to 2.69 and 1 at 3.39 Å) and 2 Ru at 3.04 and 3.33 Å [2 more O at 3.98 to 4.08 Å]", "Ru1": "4 O (1 at 1.78 and 3 at 1.84 Å) [RuO₄ tetrahedron, angles 100 to 118°]", "Ru2": "4 O at 1.78 Å [RuO₄ tetrahedron, angles 104 to 115°]", "Ru3": "6 O (3 at 1.98 and 3 at 1.99 Å) [RuO₆ octahedron]", "O1, O2, O3 and O4": "1 Ru at 1.78 to 1.84 Å and 3 Sr at 2.56 to 2.81 Å", "O5 and O6": "1 Ru at 1.98 to 1.99 Å and 4 Sr (3 at 2.40 to 2.56 and 1 at 3.09 to 3.39 Å)"}, "shortest_distances_of_other_pairs_Å": {"Sr–Sr": 3.69}, "lowest_mixture_of_other_formulas": [{"formula": "Sr4Ru2O9", "space_group": "P321", "share_of_atoms": 0.978, "formation_energy_eV_per_atom": -2.319, "structure_is_from": "the Materials Project"}, {"formula": "O2", "space_group": "C2/m", "share_of_atoms": 0.022, "formation_energy_eV_per_atom": -0.028, "structure_is_from": "the Materials Project"}], "energy_above_that_mixture_meV_per_atom": 99}, "notes_on_the_results": {"notes": ["Through its 8 O, each Sr shares faces with 2 Sr and 1 Ru, edges with 4 Sr and 1 Ru, and corners with 6 Sr and 3 Ru. Through their 4 O, Ru1 and Ru2 each share edges with 3 Sr, and corners with 6 Sr. Through its 6 O, Ru3 shares faces with 6 Sr, and corners with 6 Sr.", "The magnetic order is undecided, since the lowest states are too close to rank with confidence.", "A distortion to a lower symmetry strains the crystal by up to 0.4% and shifts atoms by up to 0.08 Å, which is averaged out in the structure that is given. Before that averaging, Ru1 has 4 O (1 at 1.78, 1 at 1.81 and 2 at 1.85 Å).", "The band gap is indirect, from M to A. Both edges of the gap belong to the spin of the negative moments. The least direct gap within one spin lies at a point near k = (0.47, −0.29, 0.47). Here k is in the reciprocal axes of the conventional cell.", "Without a U, the gap in r²SCAN of a compound with moments on an open d shell can be several times too narrow."]}, "run_times": {"relaxation_and_ground_state": ["The learned potential PET-MAD, first guess at the structure, which DFT may not use (23 atoms): 12 s on 4 vCPUs (AMD EPYC).", "r²SCAN single point (23 atoms, 36 k-points, spin-polarised): 39 s on 4 vCPUs (AMD EPYC).", "r²SCAN single point, 36 runs: from 11 s (23 atoms, 112 k-points, light settings) to 7.8 min (46 atoms, 192 k-points, spin-polarised) on 16 vCPUs, summing to 1.7 h.", "r²SCAN single point (92 atoms, 96 k-points, spin-polarised): 7.2 min on 32 vCPUs (AMD EPYC).", "r²SCAN relaxation, 9 runs (spin-polarised): from 74 s (23 atoms, 144 k-points, 9 steps) to 23 min (92 atoms, 36 k-points, 11 steps) on 16 vCPUs, summing to 73 min.", "r²SCAN single point with band energies, 2 runs (23 atoms, 288 k-points, spin-polarised): 2.5 min (bands at 45 k-points) and 4.5 min (bands at 373 k-points) on 16 vCPUs (AMD EPYC).", "Together these used 52 vCPU-hours."]}}